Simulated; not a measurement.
{"material": "amorphous SiO₂/largely crystalline HfO₂ with an oxide layer of 50% Ce and 50% Cs, at 3.6×10¹⁴ cations/cm²", "family": "thinner and thicker dipole layers between amorphous silica and largely crystalline hafnia", "design": {"dopant": "Ce", "codopant": "Cs", "share": 50, "cations": 4}, "added_cations_1e14_per_cm2": {"Ce": 1.81, "Cs": 1.81}, "method": "Learned potentials made this structure. NEP89 quenched the two films, and PET-MAD relaxed them, and then, with every mass set to 25 u, melted the middle of the stack at 5000 K, held it at 3200 K for 4.5 ps, cooled it to 1400 K in 9 ps and then to 100 K, and relaxed it. r²SCAN at 500 eV (PAW, Γ point, dipole correction) then relaxed it for up to 12 steps, towards 0.12 eV/Å. Atoms tagged 0 stayed where the potentials put them, and those tagged 2 moved as one body. The undoped stacks' and crystalline oxides' values were calculated beforehand in the DFT code, with the same PAW files. A threshold shift is the vacuum step of a blank, which is the same stack with a layer of HfO₂, less this stack's. The blank's layer has as many cations as this one. What HSE06 adds to the blank is taken from a blank with eight. No cell was tested for whether bonds still join the silica to the hafnia.", "check_against_measurements": "At this dose the method failed its check. With La, Al and Y, mean shifts from the blank were 0.165 V off, where predicting no shift gives 0.166, though the three came out in the measured order. From the stack with no layer, which wasn't the check's zero, they were 0.05 V off. The measured values were interpolated or scaled from other doses, and the other elements and quantities are unchecked at this one. No measured shift was compared for Ce. No measured shift was compared for Cs.", "limits": "There is no silicon channel, gate metal or fixed charge, and the layer was put at the interface by hand. The potentials have no explicit long-range electrostatics. PET-MAD's energies favour large dipoles more than r²SCAN's do, so it probably exaggerates differences between layers. The slab's free faces can set its gap. The melt's height is fixed by an assumed volume for each oxide, which the added thickness mostly repeats.", "note": "This is one small glass. Its step scatters from glass to glass by 0.6 to 1.2 V, depending on the layer, so only the mean of many is a prediction. A state's shares are as the DFT code divides it among the atoms, and another division would give other shares.", "zero_of_the_shifts": "The blank only adds HfO₂ to HfO₂, which should shift nothing, yet its vacuum step lies 0.21 ± 0.05 V from that of the stack with no layer, for an unknown cause. So the zero of these shifts is unsure by about that much, and those from the blank were mostly more negative than the measured ones.", "threshold_shift_of_all_cells_V": {"mean": -0.886, "standard_error": 0.075, "cells": 119, "mean_from_the_stack_with_no_layer": -0.658}, "r2SCAN": {"vacuum_step_hafnia_less_silica_eV": -0.909, "slab_gap_eV": 1.372, "highest_filled_state_shares": {"Si": 0.0, "O": 0.93, "Hf": 0.05, "Cs": 0.0, "Ce": 0.01}, "lowest_empty_state_shares": {"Si": 0.0, "O": 0.04, "Hf": 0.0, "Cs": 0.0, "Ce": 0.96}, "threshold_shift_V": -1.307, "largest_force_left_eV_per_angstrom": 0.191, "dopants": {"Ce": {"effective_coordination_number": 4.87, "oxygen_bond_angstrom": 2.231, "share_of_its_oxygens_on_Si": 0.6, "share_of_its_oxygens_on_Hf": 0.5}, "Cs": {"effective_coordination_number": 6.68, "oxygen_bond_angstrom": 3.136, "share_of_its_oxygens_on_Si": 0.79, "share_of_its_oxygens_on_Hf": 0.43}}, "Si_O_Si_bridges": 42, "oxygens_on_one_Si": 13, "O_O_bonds": 0}, "structure_from_the_learned_potentials": {"cell_angstrom": [10.5, 10.5, 28.0], "elements": "Si O Si Si Si O O Si O O Si O O O O O Si O Si O O O O Si O Si Si O O O O Si O O O Si Si Si O O O Si Si Si Si O Si O O O O O O Si O O Si O O O O O O O O O Si O O Si O O Hf Hf O O O O Hf O Hf O O O O O O O Hf O O O O Hf Hf O O O Hf Hf O O Hf Hf O O O Hf O O O O O O O Hf Hf O Hf O O O O O O O O Hf O Hf O Hf Hf O O Hf O Hf O Hf O Hf Hf O Cs O Ce O Ce O O O Cs", "tags": "000101000001100001110101011000110100001110110110101011000011010011101011212221211122111211212222122122212211221122212211112211121211211221221111111111111", "positions_angstrom": [[4.517, 4.554, 6.064], [3.075, 4.313, 6.757], [4.161, 9.939, 6.081], [7.062, 8.437, 11.413], [8.043, 7.101, 6.146], [4.313, 0.536, 10.11], [4.951, 3.144, 5.407], [3.866, 0.668, 8.562], [1.1, 3.578, 8.424], [8.564, 9.489, 8.512], [5.426, 1.963, 6.424], [9.316, 0.946, 10.528], [1.604, 7.221, 14.207], [9.339, 2.092, 8.152], [1.422, 2.11, 6.316], [8.844, 5.83, 5.55], [1.598, 0.598, 6.897], [5.821, 8.929, 10.444], [1.705, 0.478, 13.669], [8.409, 9.202, 11.139], [9.036, 8.365, 6.208], [4.773, 6.913, 12.005], [6.899, 2.22, 6.99], [0.944, 3.268, 13.445], [2.257, 0.732, 8.375], [5.852, 6.018, 11.102], [9.296, 9.904, 9.99], [7.51, 6.721, 7.644], [4.508, 1.939, 7.778], [8.569, 0.456, 6.255], [4.29, 9.494, 12.426], [1.503, 8.928, 11.139], [5.689, 4.797, 7.17], [8.414, 4.912, 17.086], [2.621, 10.382, 5.861], [6.006, 6.187, 7.943], [9.541, 4.578, 6.265], [8.461, 1.982, 6.77], [2.936, 8.864, 10.337], [5.583, 5.976, 9.505], [0.294, 9.28, 10.094], [9.264, 9.726, 7.045], [4.997, 8.159, 13.079], [7.092, 5.438, 16.171], [1.624, 3.633, 6.871], [0.244, 0.439, 14.36], [9.364, 2.335, 11.382], [5.227, 0.574, 5.609], [7.295, 6.837, 11.222], [0.638, 4.596, 6.006], [4.46, 7.808, 14.532], [5.017, 7.252, 7.222], [1.567, 10.138, 12.24], [4.338, 9.559, 10.798], [9.304, 4.631, 7.899], [4.519, 5.859, 5.072], [5.155, 7.275, 5.595], [0.322, 10.137, 7.09], [9.864, 6.34, 13.234], [2.757, 10.159, 14.598], [6.736, 7.377, 5.212], [0.041, 3.586, 14.74], [4.384, 8.617, 5.174], [4.37, 9.854, 7.72], [1.281, 7.396, 11.704], [9.559, 3.57, 10.305], [0.949, 6.369, 12.936], [8.979, 3.137, 5.749], [7.089, 4.263, 14.802], [10.008, 3.449, 8.784], [2.145, 2.113, 13.646], [1.487, 4.792, 12.892], [3.659, 2.89, 21.407], [1.903, 6.024, 18.723], [8.902, 1.479, 20.922], [3.661, 1.518, 22.882], [1.912, 4.008, 21.105], [7.426, 0.116, 18.66], [0.16, 2.893, 21.403], [7.214, 2.828, 19.299], [5.165, 0.517, 18.752], [6.586, 8.583, 12.976], [5.408, 1.479, 20.921], [3.657, 6.778, 22.852], [1.239, 2.047, 16.697], [0.591, 7.885, 19.252], [0.38, 0.237, 18.422], [1.914, 9.265, 21.093], [5.282, 7.018, 18.71], [2.554, 7.383, 17.214], [7.16, 4.338, 22.926], [7.168, 7.91, 19.311], [3.656, 4.336, 22.928], [0.163, 8.148, 21.374], [5.408, 5.486, 22.491], [8.908, 4.005, 21.111], [9.002, 7.584, 17.535], [3.665, 9.574, 22.912], [8.912, 0.223, 22.499], [1.797, 9.164, 18.421], [5.407, 4.006, 21.115], [0.162, 4.338, 22.92], [7.162, 8.145, 21.378], [2.701, 8.325, 15.397], [0.159, 6.778, 22.845], [5.405, 6.733, 20.899], [3.733, 2.775, 19.318], [8.576, 6.122, 18.835], [5.417, 9.262, 21.096], [1.912, 6.738, 20.895], [3.117, 0.294, 18.518], [5.431, 1.93, 17.538], [7.157, 1.52, 22.883], [0.164, 9.576, 22.912], [0.162, 1.519, 22.872], [8.739, 1.642, 18.837], [3.664, 8.145, 21.375], [7.157, 6.778, 22.854], [5.434, 3.829, 18.528], [6.674, 5.392, 19.123], [5.75, 4.602, 16.75], [9.167, 2.098, 16.936], [8.904, 6.734, 20.896], [7.166, 9.575, 22.917], [1.853, 4.158, 17.815], [3.567, 8.107, 19.335], [1.053, 9.203, 16.442], [1.911, 5.486, 22.484], [10.417, 5.336, 18.774], [7.157, 2.892, 21.408], [0.047, 2.698, 19.268], [7.43, 8.925, 17.501], [8.909, 5.486, 22.486], [0.333, 5.847, 16.169], [8.68, 9.771, 16.132], [5.415, 0.224, 22.5], [1.915, 1.482, 20.92], [0.004, 3.947, 16.863], [8.912, 9.263, 21.094], [1.915, 0.224, 22.497], [5.412, 9.275, 17.695], [1.897, 2.061, 18.602], [10.401, 0.493, 16.32], [6.46, 6.944, 16.958], [4.043, 4.43, 14.488], [8.164, 2.725, 12.363], [8.033, 4.844, 13.128], [6.12, 4.693, 11.934], [9.801, 7.413, 15.492], [3.985, 5.457, 18.79], [0.224, 2.487, 12.226], [7.885, 6.47, 15.02], [6.687, 1.192, 14.699]]}, "structure_after_r2SCAN": {"cell_angstrom": [10.5, 10.5, 28.0], "elements": "Si O Si Si Si O O Si O O Si O O O O O Si O Si O O O O Si O Si Si O O O O Si O O O Si Si Si O O O Si Si Si Si O Si O O O O O O Si O O Si O O O O O O O O O Si O O Si O O Hf Hf O O O O Hf O Hf O O O O O O O Hf O O O O Hf Hf O O O Hf Hf O O Hf Hf O O O Hf O O O O O O O Hf Hf O Hf O O O O O O O O Hf O Hf O Hf Hf O O Hf O Hf O Hf O Hf Hf O Cs O Ce O Ce O O O Cs", "tags": "000101000001100001110101011000110100001110110110101011000011010011101011212221211122111211212222122122212211221122212211112211121211211221221111111111111", "positions_angstrom": [[4.517, 4.554, 6.064], [3.075, 4.313, 6.757], [4.161, 9.939, 6.081], [7.049, 8.411, 11.345], [8.043, 7.101, 6.146], [4.234, 0.431, 10.122], [4.951, 3.144, 5.407], [3.866, 0.668, 8.562], [1.1, 3.578, 8.424], [8.564, 9.489, 8.512], [5.426, 1.963, 6.424], [9.619, 0.777, 10.326], [1.675, 6.698, 14.216], [9.339, 2.092, 8.152], [1.422, 2.11, 6.316], [8.844, 5.83, 5.55], [1.598, 0.598, 6.897], [5.782, 8.855, 10.388], [1.581, 0.069, 13.677], [8.34, 9.293, 11.139], [9.036, 8.365, 6.208], [4.888, 6.692, 11.96], [6.899, 2.22, 6.99], [0.894, 2.899, 13.45], [2.257, 0.732, 8.375], [6.03, 5.922, 11.034], [9.355, 9.73, 9.966], [7.51, 6.721, 7.644], [4.508, 1.939, 7.778], [8.569, 0.456, 6.255], [4.237, 9.274, 12.375], [1.496, 8.587, 11.108], [5.689, 4.797, 7.17], [8.229, 4.104, 16.906], [2.621, 10.382, 5.861], [6.006, 6.187, 7.943], [9.541, 4.578, 6.265], [8.461, 1.982, 6.77], [2.915, 8.652, 10.272], [5.608, 5.909, 9.478], [0.234, 8.874, 10.1], [9.264, 9.726, 7.045], [5.009, 7.964, 13.003], [6.925, 4.644, 15.976], [1.624, 3.633, 6.871], [0.067, -0.045, 14.232], [9.439, 2.081, 11.247], [5.227, 0.574, 5.609], [7.385, 6.853, 11.066], [0.638, 4.596, 6.006], [4.496, 7.552, 14.442], [5.017, 7.252, 7.222], [1.53, 9.786, 12.211], [4.278, 9.418, 10.748], [9.304, 4.631, 7.899], [4.519, 5.859, 5.072], [5.155, 7.275, 5.595], [0.322, 10.137, 7.09], [9.913, 5.966, 13.2], [2.606, 9.752, 14.625], [6.736, 7.377, 5.212], [-0.142, 3.203, 14.654], [4.384, 8.617, 5.174], [4.37, 9.854, 7.72], [1.365, 7.037, 11.683], [9.586, 3.457, 10.321], [0.998, 5.994, 12.901], [8.979, 3.137, 5.749], [6.961, 3.645, 14.55], [10.008, 3.449, 8.784], [2.024, 1.705, 13.71], [1.484, 4.396, 12.887], [3.35, 2.036, 21.202], [1.54, 5.23, 18.376], [8.593, 0.625, 20.716], [3.352, 0.664, 22.676], [1.603, 3.154, 20.899], [7.133, -0.748, 18.414], [-0.149, 2.039, 21.197], [6.899, 1.965, 19.09], [4.902, -0.307, 18.552], [6.572, 8.469, 12.915], [5.099, 0.625, 20.716], [3.348, 5.923, 22.647], [0.918, 1.305, 16.558], [0.316, 7.047, 19.007], [0.095, -0.56, 18.257], [1.605, 8.41, 20.888], [4.953, 6.218, 18.48], [2.455, 6.82, 17.031], [6.851, 3.484, 22.72], [6.854, 7.074, 19.08], [3.347, 3.481, 22.722], [-0.146, 7.294, 21.168], [5.099, 4.632, 22.285], [8.599, 3.151, 20.905], [8.725, 6.758, 17.408], [3.356, 8.72, 22.706], [8.603, -0.631, 22.293], [1.549, 8.38, 18.294], [5.098, 3.152, 20.91], [-0.147, 3.484, 22.714], [6.853, 7.29, 21.172], [2.732, 7.896, 15.366], [-0.15, 5.924, 22.64], [5.096, 5.879, 20.694], [3.473, 1.934, 19.12], [8.259, 5.278, 18.69], [5.108, 8.408, 20.89], [1.603, 5.883, 20.689], [2.859, -0.51, 18.291], [5.14, 1.075, 17.314], [6.848, 0.666, 22.677], [-0.145, 8.721, 22.706], [-0.148, 0.665, 22.667], [8.433, 0.784, 18.643], [3.355, 7.291, 21.169], [6.848, 5.924, 22.648], [5.139, 3.005, 18.27], [6.36, 4.554, 18.888], [5.609, 3.7, 16.489], [8.852, 1.286, 16.749], [8.595, 5.88, 20.69], [6.857, 8.72, 22.711], [1.577, 3.278, 17.789], [3.31, 7.325, 19.168], [0.838, 8.503, 16.259], [1.602, 4.632, 22.278], [10.083, 4.456, 18.71], [6.848, 2.037, 21.203], [-0.285, 1.872, 19.049], [7.144, 8.07, 17.251], [8.6, 4.631, 22.28], [0.43, 5.182, 16.493], [8.516, 8.89, 15.95], [5.106, -0.631, 22.294], [1.606, 0.627, 20.714], [-0.251, 3.146, 16.859], [8.603, 8.409, 20.888], [1.606, -0.63, 22.292], [5.111, 8.435, 17.437], [1.619, 1.24, 18.459], [10.14, -0.266, 16.158], [6.21, 6.094, 16.692], [4.156, 4.103, 13.947], [8.164, 2.288, 12.179], [8.172, 4.342, 13.073], [6.386, 4.56, 11.762], [9.823, 6.71, 15.549], [3.698, 4.663, 18.422], [0.244, 2.225, 12.152], [7.913, 5.735, 14.933], [6.498, 0.73, 14.65]]}, "run_times": ["melt and quench of 2 cells with the learned potential PET-MAD, 64 runs (153 atoms): 3,071 to 5,132 s each on 4 vCPUs (AMD EPYC, Intel Xeon).", "r²SCAN relaxation, 125 runs (153 atoms): 310 to 4,930 s each on 16 vCPUs (AMD EPYC, Intel Xeon).", "HSE06 single point, 4 runs (153 atoms): 398 to 984 s each on 16 vCPUs (AMD EPYC, Intel Xeon).", "r²SCAN relaxation, with no result as it passed its time limit: 21,604 s on 16 vCPUs (AMD EPYC)."]}